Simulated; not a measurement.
{"step": "cyclo[CH(SiI2)CHCHCHCH]* → (Cp)* + SiI2*", "abbreviations": {"Cp": "cyclopentadienyl, C5H5"}, "face": "TiSi(210)", "about": "Part of a network of reactions for the thermal atomic layer deposition of TiSi on itself. The slab was cut from the crystal at rev-vdW-DF2's lattice (a = 6.520, b = 3.632, c = 4.994 Å), and is 8.2 Å thick, with its lowest 56% of atoms held and Si outermost. In rev-vdW-DF2 it had the lowest surface energy of 38 endings of 9 low-index faces that aren't polar, each in its smallest cell, at chemical potentials midway between those of the film's equilibria with its two neighbouring solids. In rev-vdW-DF2's tests of this slab with Cl, CO and an adatom, a finer k-mesh than the energies' moved an energy of adsorption by up to 0.005 eV (0.3%), a wider cell (where the site was the same) by 0.006 eV (0.4%), and more held layers by 0.03 eV (1.6%), where the percentages are of those energies' mean size.", "method": "Plane-wave PAW DFT in our DFT code. rev-vdW-DF2 made the structures and vibrations, from starts that learned potentials proposed, and r²SCAN+rVV10, optB88-vdW and RPBE are single points on those structures. optB88-vdW is close kin to rev-vdW-DF2, so their agreement shows little, and RPBE has no dispersion, so it binds large fragments too weakly. A star marks what is adsorbed. Each fragment is alone in its cell on a clean face, where a film that grows is crowded and rough. Energies are electronic, with no zero-point energy unless they say so. The slab is Ti32Si32, with its lowest 36 atoms held, in a cell of 0.97 nm² by 25 Å, with a dipole correction. Its k-mesh is 2×2 shifted for structures and 3×3 shifted for energies, which are extrapolated from a Gaussian smearing of 0.2 eV. Each energy had a search for lower electronic states. rev-vdW-DF2's also tested for a magnet, and the other methods have spin only where it found one. Wavenumbers are with the slab held still, so by the reduced mass the stretch of a bond to one of its atoms is too low, by up to about half where that atom is much the lighter. Reactants and products are each at their lowest found, and apart, from runs that aren't among those timed here. Atoms count as bonded within 1.22 times the sum of their covalent radii plus 0.1 Å, and hollows of different stacking aren't told apart.", "search": "The learned potential PET-MAD began 18 scans and 40 guesses with the bonds half made, and refined the lowest, which it also tried at 24 other places. Another learned potential climbed from 32 copies of the lowest tops. DFT tried 4 of the lowest paths, and a lower one may exist. Moves between sites and conformers are taken to be faster than the step. One calculator jumped between all these structures, which is the likely cause of any warning on its trajectory's energy.", "known_errors": ["Against 15 barriers of small molecules on Ru, Rh, Ir and NiAl, derived from measurements (three are those of functionals that match molecular beams, one of them RPBE), the mean absolute error was 0.41 eV (46% of the mean size) in rev-vdW-DF2, 0.50 (55%) in r²SCAN+rVV10, 0.35 (39%) in optB88-vdW and 0.16 (18%) in RPBE. On average rev-vdW-DF2 put the 7 from the gas 0.56 eV (77%) too low, the 5 splittings on the surface 0.29 eV (31%) too low and the 3 recombinations 0.28 eV (22%) too high. In rev-vdW-DF2, 29 differences between them of over 0.2 eV (0.87 on average) were 58% off, and 86% had the right sign. So rev-vdW-DF2 missed our pass mark (0.2 eV and 25%, with differences under 50% off and 85% right in sign). RPBE met it. Trends between faces are barely tested. No measured case had a halogen, a precursor or a large ligand, or was on Mo or a silicide.", "A random 162 steps were searched again on PET-MAD alone, about three times as hard and from another seed. In rev-vdW-DF2 its top was over 0.1 eV lower (about 14% of a typical barrier) in 24, and that much higher in 11. Only 10 of the lower ones were converged saddles that lead to the products, and those were at most 0.5 eV lower.", "As a test of the program alone, VASP made r²SCAN+rVV10 single points on the same structures for 1099 steps of smaller fragments without spin. Its barriers differed from our DFT code's by a mean 0.004 eV (0.6% of their mean size), and by at most 0.03."], "outcome": "The top is a saddle that was converged on DFT's forces, with a negative curvature along its mode. DFT relaxations from its two sides gave the structures before and after it. Those could stop at 0.05 eV/Å, so either may be a shelf and no true minimum. The saddle's mode hardly changes the reacting Si–C distance, so it's mainly another motion, such as a turn, a slide or an approach to the slab.", "top_above_the_reactants_eV": {"rev-vdW-DF2": 0.19, "r²SCAN+rVV10": 0.28, "optB88-vdW": 0.12, "RPBE": 0.07, "range": "0.21 eV, 127% of their mean size (0.16 eV without RPBE)"}, "reaction_energy_eV": {"rev-vdW-DF2": -0.38, "r²SCAN+rVV10": -0.31, "optB88-vdW": -0.39, "RPBE": -0.63, "range": "0.32 eV, 75% of their mean size (0.08 eV without RPBE)", "signs": "agree"}, "rates": {"about": "By transition-state theory, at kT/h over the highest in free energy of the top and the two sides, with no tunnelling, diffusion or count of equivalent paths. Where two fragments meet, a constant is per site, and is to be multiplied by both coverages. The adsorbate's atoms vibrate harmonically on a rigid slab, with imaginary modes and those under 50 cm⁻¹ raised to that, which understates the entropy of what is loosely bound.", "°C": [200, 300, 400], "forward": {"rev-vdW-DF2_zero_point_change_to_the_top_eV": 0.01, "rev-vdW-DF2_prefactor_over_the_top_at_300_°C_per_s": "5.9e+12", "log10_rate_constant_per_s": {"rev-vdW-DF2": [10.6, 11.0, 11.3], "r²SCAN+rVV10": [9.6, 10.2, 10.6], "optB88-vdW": [11.3, 11.6, 11.8], "RPBE": [11.8, 12.0, 12.2], "range": [2.2, 1.8, 1.6], "range_without_RPBE": [1.7, 1.4, 1.2]}}, "backward": {"rev-vdW-DF2_zero_point_change_to_the_top_eV": -0.05, "rev-vdW-DF2_prefactor_over_the_top_at_300_°C_per_s": "9.9e+11", "log10_rate_constant_per_s": {"rev-vdW-DF2": [6.5, 7.4, 8.1], "r²SCAN+rVV10": [6.2, 7.2, 7.9], "optB88-vdW": [7.1, 8.0, 8.6], "RPBE": [5.0, 6.2, 7.1], "range": [2.1, 1.8, 1.5], "range_without_RPBE": [0.9, 0.8, 0.7]}}}, "in_rev-vdW-DF2": {"apart": {"cyclo[CH(SiI2)CHCHCHCH]*": "I to 1 Ti (×2); Si to 1 Si and 1 Ti; C to 1 Si; C to 2 Ti; C to 1 Ti (×2)", "(Cp)*": "C to 1 Ti (×5)", "SiI2*": "I to 1 Ti; Si to 1 Si and 2 Ti; I to 2 Ti"}, "along_the_path": {"before": {"eV_against_the_top_on_the_structures_mesh": 0.0, "parting_Si2–C4_Å": 2.02, "bonded": "I to 1 Ti (×2); Si to 1 Si and 2 Ti; C to 1 Ti (×4)"}, "top": {"eV_against_the_top_on_the_structures_mesh": 0.0, "parting_Si2–C4_Å": 2.03, "bonded": "I to 1 Ti (×2); Si to 1 Si and 2 Ti; C to 1 Ti (×4)"}, "after": {"eV_against_the_top_on_the_structures_mesh": -0.31, "parting_Si2–C4_Å": 2.82, "bonded": "I to 1 Ti (×2); Si to 1 Si and 3 Ti; C to 1 Ti (×5)"}}, "at_the_top": {"bonds_to_the_slab_Å": {"I1–Ti(s)": [2.91], "Si2–Ti(s)": [2.42, 3.13], "Si2–Si(s)": [2.91], "I3–Ti(s)": [2.84], "C6–Ti(s)": [2.52], "C8–Ti(s)": [2.41], "C10–Ti(s)": [2.4], "C12–Ti(s)": [2.47]}, "own_bonds_Å": {"I1–Si2": 2.76, "Si2–I3": 3.08, "Si2–C4": 2.03, "C4–C6": 1.49, "C6–C8": 1.41, "C8–C10": 1.43, "C4–C12": 1.49, "C10–C12": 1.4}, "bader_charge_e": -1.07, "bader_charges_e": {"I1": -0.47, "Si2": 0.65, "I3": -0.5, "C4": -0.52, "C6": -0.16, "C8": -0.14, "C10": -0.12, "C12": -0.16}, "work_function_eV": {"clean": 4.59, "with_it": 4.43}, "d_band_centre_of_the_bonded_atoms_when_clean_eV": 1.02, "largest_move_of_a_slab_atom_Å": 0.57, "wavenumbers_cm-1": "23i 36 39 58 65 91 95 101 127 171 177 229 273 287 335 556 603 768 770 785 799 850 885 890 946 966 1041 1045 1067 1161 1244 1351 1370 1413 2877 3105 3120 3131 3133", "structure_Å": "I1 0.00 0.00 2.60; Si2 2.26 -1.13 1.49; I3 5.05 -0.40 2.55; C4 2.18 -2.82 2.60; H5 2.25 -2.37 3.61; C6 3.29 -3.76 2.29; H7 4.34 -3.52 2.46; C8 2.78 -5.06 2.13; H9 3.37 -5.97 2.05; C10 1.35 -5.00 2.22; H11 0.68 -5.86 2.19; C12 0.97 -3.67 2.41; H13 -0.04 -3.32 2.60; Ti(s) -0.30 0.52 -0.25; Ti(s) 2.56 -0.73 -0.88; Ti(s) 1.96 -3.94 0.16; Si(s) 4.12 -2.63 -0.17; Ti(s) 5.71 -0.54 -0.20"}}, "notes": ["Past the top further bonds part, to give (Cp)* + SiI* + I*, so the path doesn't end at the equation's products, and any backward rate follows only from detailed balance."], "run_times": ["a search for a fragment's poses with the learned potential PET-MAD (77 atoms): 511 s on 16 vCPUs (Intel Xeon).", "a search for a step's saddles with the learned potential PET-MAD (77 atoms): 1,194 s on 16 vCPUs (Intel Xeon).", "rev-vdW-DF2 search for a saddle and its ends in our DFT code, with the learned potential PET-MAD choosing the steps, 2 runs (77 atoms): 290 to 2,516 s each on 16 vCPUs (AMD EPYC, Intel Xeon).", "rev-vdW-DF2 relaxation of a slab in our DFT code (64 atoms): 52 s on 16 vCPUs (Intel Xeon).", "rev-vdW-DF2 single point on a slab in our DFT code, with a search for lower electronic states, 3 runs (64 to 77 atoms): 60 to 400 s each on 16 vCPUs (AMD EPYC, Intel Xeon).", "r²SCAN+rVV10 single point on a slab in our DFT code, with a search for lower electronic states, 2 runs (64 to 77 atoms): 346 to 413 s each on 16 vCPUs (Intel Xeon).", "optB88-vdW single point on a slab in our DFT code, with a search for lower electronic states, 2 runs (64 to 77 atoms): 72 to 89 s each on 16 vCPUs (Intel Xeon).", "RPBE single point on a slab in our DFT code, with a search for lower electronic states, 2 runs (64 to 77 atoms): 32 to 55 s each on 16 vCPUs (Intel Xeon).", "searches for saddles and their ends with a learned potential, and not DFT (77 atoms): 22 s on one shared H100.", "rev-vdW-DF2 force constants of an adsorbate by finite differences in our DFT code, 3 runs (77 atoms): 490 to 654 s each on 16 vCPUs (Intel Xeon)."]}